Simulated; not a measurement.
{"formula": "GdRu2", "space_group": "Fd-3m", "property": "electric field gradients and quadrupole couplings", "method": {"name": "r²SCAN", "program": "dft", "known_error": "In our tests on 74 crystals, none a known magnet or with a U, 83 quadrupole couplings lay typically 10% from the measured ones, but small ones can be far off, and in four salts with nearly degenerate d orbitals Fe's Mössbauer splittings were mostly 1.6 to 3 times too large."}, "notes": ["The gradients are for atoms at rest. Vzz is the tensor's principal value of largest size. A coupling is the size of eQVzz/h, for the isotope's tabulated quadrupole moment Q (Stone, IAEA, INDC(NDS)-0833, 2021).", "Spin–orbit coupling is left out, which can move the gradients at and beside Gd. In our tests it moved some heavy elements' by next to nothing, and Bi's in Bi₂Se₃ by over half.", "The gradients are those of the magnetic state, whose order, uneven filling of the orbitals or slight distortion can give a site a gradient or an asymmetry that the structure's symmetry forbids. Where it makes a site's atoms differ, the largest is given. An NQR line leaves out the hyperfine field of that order, which would split it.", "The remaining notes are on the crystal's structure and ground state.", "r²SCAN can give a metal moments that are too large, or that the real one lacks, and can choose the wrong order."], "caution": "The crystal's structure or ground state is in some doubt; see the notes after the results.", "values": {"sites": {"Gd": {"Vzz_1e21_V_per_m2": 0.0}, "Ru": {"Vzz_1e21_V_per_m2": -5.46, "asymmetry": 0.0, "Vzz_axis": "along ⟨111⟩", "isotope": "101Ru", "quadrupole_coupling_size_MHz": 60.7, "highest_NQR_line_MHz": 18.2}}}, "structure": {"origin_choice": 2, "cell": {"a": 7.582}, "sites": [["Gd", "8a", 0.125, 0.125, 0.125], ["Ru", "16d", 0.5, 0.5, 0.5]], "relaxed_in": "r²SCAN", "starting_structure": "a calculated one from the Materials Project"}, "ground_state": {"method": "r²SCAN", "program": "dft", "energy_above_hull_meV_per_atom": 0, "magnetic_order": "ferrimagnetic"}, "notes_on_the_results": {"notes": ["Among the atoms of Ru, Vzz lies along 4 different directions.", "By Löwdin's projections, Ru's d orbitals hold 7.26 electrons, and dxy + dx²−y² − (dxz + dyz)/2 − dz² is +0.18, with z along the axis of Vzz. These counts move charge from anions to cations, so they compare only between sites with like neighbours, and to about 0.03 electron. A positive imbalance makes Vzz more positive, but uneven p orbitals, which aren't counted, often outweigh it.", "The remaining notes are on the crystal's structure and ground state.", "The ground state leaves out spin–orbit coupling, which is strong on Ru, and can change or remove the moments, and with them the order and any gap."]}, "run_times": {"this_property": ["r²SCAN single point with electric field gradients (6 atoms, 15×15×15 k-mesh, spin-polarised): 27 s on 16 vCPUs (AMD EPYC).", "r²SCAN single point with electric field gradients (6 atoms, 12×12×12 k-mesh, spin-polarised): 44 s on 4 vCPUs (AMD EPYC).", "r²SCAN single point (6 atoms, 9×9×9 k-mesh, spin-polarised): 33 s on 4 vCPUs (AMD EPYC).", "Together these used 12 vCPU-minutes."]}}